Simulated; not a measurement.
{"formula": "La2Ni2Ga", "space_group": "P4/mbm", "property": "plasma frequency and Fermi velocity", "method": {"name": "r²SCAN", "program": "The DFT code and BoltzTraP2 26.3.1", "known_error": "In our tests on 28 metals, its plasma frequencies missed the measured ones by 13% in the median and were mostly too high, most of all in the magnets Fe and FeSn, at 1.7 and 2.6 times the measured."}, "notes": ["BoltzTraP2 interpolated the bands from 1650 irreducible k-points. The sums over the Fermi surface are at 300 K, without spin–orbit coupling. The plasma frequency is Drude's, unscreened. All electrons are taken to have one mean free path λ, which isn't calculated. Correlations that make electrons heavier are left out."], "caution": "The crystal's structure or ground state is in some doubt; see the notes after the results.", "structure": {"cell": {"a": 7.378, "c": 3.886}, "sites": [["La", "4g", 0.1848, 0.6848, 0], ["Ni", "4h", 0.3822, 0.8822, 0.5], ["Ga", "2b", 0, 0, 0.5]], "relaxed_in": "r²SCAN", "starting_structure": "a calculated one from the Alexandria database"}, "values": {"plasma_frequency_eV": 3.69, "rms_fermi_velocity_1e5_m_per_s": 3.96, "resistivity_times_mean_free_path_1e-16_ohm_m2": 15.3, "lowest_plasma_frequency_eV": 3.38, "highest_plasma_frequency_eV": 4.24, "resistivity_times_mean_free_path_along_best_axis_1e-16_ohm_m2": 12.1, "resistivity_times_mean_free_path_along_worst_axis_1e-16_ohm_m2": 17.6}, "ground_state": {"method": "r²SCAN", "program": "dft", "energy_above_hull_meV_per_atom": 64, "magnetic_order": "none"}, "notes_on_the_results": {"notes": ["The plasma frequency is 3.38 eV in the ab plane and 4.24 along c, with a root mean square of 3.69. On their own k-mesh, these sums have 0.70 states per eV and atom at the Fermi level.", "The resistivity times λ is 17.6 × 10⁻¹⁶ Ω m² in the ab plane and 12.1 along c, with a harmonic mean of 15.3.", "The remaining notes are on the crystal's structure and ground state.", "Another structure of this formula, one from Alexandria in space group C2/c, lies 51 meV per atom below the crystal."]}, "run_times": {"this_property": ["r²SCAN single point with band energies (10 atoms, 216 k-points, bands at 48 k-points): 27 s on 4 vCPUs (Intel Xeon).", "r²SCAN single point with band energies, 9 runs (10 atoms, 216 k-points): from 11 s (bands at 110 k-points) to 64 s (bands at 320 k-points) on 16 vCPUs, summing to 4.3 min.", "BoltzTraP2, band interpolation and Boltzmann transport, 5 runs (10 atoms, 8 bands): from 2 s (48 irreducible k-points) to 24 s (1,650 irreducible k-points) on 4 vCPUs (AMD EPYC), summing to 42 s.", "Together these used 74 vCPU-minutes."]}}